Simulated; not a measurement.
{"formula": "Nb2O5", "space_group": "C2/c", "property": "a dopant's or impurity's charge states, levels and formation energy", "of": {"defect": "Pt on Nb's site"}, "series": ["Guests on Nb's site in Nb2O5 (C2/c)", "Pt on Nb's site in different crystals"], "results": {"r²SCAN": {"method": {"name": "r²SCAN supercell at one k-point, searched from several starting structures in PBEsol, corrected for its size, and set against HSE06's band edges, with the energies of the states that are stable or nearly so from a larger supercell of 168 atoms", "program": "VASP 6.6.1 for the supercells and the alignment of the band edges, and our DFT code for the host's permittivities, gap in HSE06 and competing phases, with our own scripts for the search, the relaxations and the size correction", "known_error": "As it's run here, against 33 measured levels of 4d and 5d metals on a site (21 in Si or Ge), this method was 0.18 eV off on average, or 14% of the gap (35% at worst), and mostly too high, where guessing mid-gap is 26% off. Any that it didn't find in the gap (5) count as at its edge. That passed our mark. The tests of the method as it's run here weren't blind: the calculation, and our rules for which values count, were refined after results on those cases had been seen, though nothing was fitted to them. Formation energies were checked only for 8 interstitial 3d metals in Si, and were 0.43 eV (16%) from measured ones on average, and mostly too low.", "formation_energies": "They are VASP's, all raised by 0.49 eV, which is our DFT code's difference from it on single points at a charge of −1, each with its own elements. That is because VASP's PAW files here are lighter. The codes' difference can change with the guest's valence and bonds, so at another charge most of that shift may not apply."}, "values": {"host_band_gap_in_HSE06_eV": 4.06, "stable_charges": [2, 1, 0, -1, -2, -3], "transition_levels": [{"charges": "+2/+1", "above_valence_band_eV": 1.01, "below_conduction_band_eV": 3.05}, {"charges": "+1/0", "above_valence_band_eV": 1.3, "below_conduction_band_eV": 2.76}, {"charges": "0/-1", "above_valence_band_eV": 1.61, "below_conduction_band_eV": 2.45}, {"charges": "-1/-2", "above_valence_band_eV": 3.62, "below_conduction_band_eV": 0.44}, {"charges": "-2/-3", "above_valence_band_eV": 3.85, "below_conduction_band_eV": 0.21}], "formation_energy_with_fermi_level_at_valence_band_top_eV": {"+3": -0.07, "+2": -0.18, "+1": 0.83, "0": 2.13, "-1": 3.74, "-2": 7.36, "-3": 11.21}, "formation_energy_with_fermi_level_in_mid_gap_eV": 1.71, "growth_for_these_energies": {"favours_the_defect": "most", "chemical_potentials_from_elements_at_0_K_eV": {"Pt": 0.0, "Nb": -7.36}, "in_equilibrium_with": ["O₂ gas at 1000 K and 1 bar", "elemental Pt"]}, "unpaired_electrons": {"+2": 3, "+1": 2, "0": 1, "-1": 0, "-2": 1, "-3": 0}}, "bader_charges": {"method": "Bader's partition of r²SCAN's density in our DFT code, on VASP's structures and spins, in units of e. They are usually much smaller than formal charges.", "by_the_cell's_charge": {"+2": {"guest": 2.13, "atom_that_it_replaces": 2.88, "nearest_neighbours": [{"element": "O", "count": 6, "mean_charge": -0.9, "in_the_perfect_crystal": -1.17}]}, "+1": {"guest": 2.05, "atom_that_it_replaces": 2.88, "nearest_neighbours": [{"element": "O", "count": 6, "mean_charge": -0.96, "in_the_perfect_crystal": -1.17}]}, "0": {"guest": 1.91, "atom_that_it_replaces": 2.88, "nearest_neighbours": [{"element": "O", "count": 6, "mean_charge": -1.0, "in_the_perfect_crystal": -1.17}]}, "−1": {"guest": 1.81, "atom_that_it_replaces": 2.88, "nearest_neighbours": [{"element": "O", "count": 6, "mean_charge": -1.05, "in_the_perfect_crystal": -1.17}]}, "−2": {"guest": 1.6, "atom_that_it_replaces": 2.88, "nearest_neighbours": [{"element": "O", "count": 6, "mean_charge": -1.06, "in_the_perfect_crystal": -1.17}]}, "−3": {"guest": 1.38, "atom_that_it_replaces": 2.88, "nearest_neighbours": [{"element": "O", "count": 6, "mean_charge": -1.07, "in_the_perfect_crystal": -1.17}]}}}, "second_code": {"method": "Our DFT code repeated the stable states in r²SCAN as single points on VASP's structures and spins, with its own PAW files and its own energies of the elements. It then searched each for a lower electronic state, with the spin free and the atoms held. The structures, the band edges, any change in a larger supercell and any hydrogen-like estimate are taken from the first calculation, so those aren't checked.", "levels_above_valence_band": {"(+2/+1)": {"VASP_eV": 1.01, "dft_eV": 0.98, "difference_as_percent_of_the_gap": -0.6}, "(+1/0)": {"VASP_eV": 1.3, "dft_eV": 1.26, "difference_as_percent_of_the_gap": -0.9}, "(0/−1)": {"VASP_eV": 1.61, "dft_eV": 1.58, "difference_as_percent_of_the_gap": -0.8}, "(−1/−2)": {"VASP_eV": 3.62, "dft_eV": 3.58, "difference_as_percent_of_the_gap": -0.8}, "(−2/−3)": {"VASP_eV": 3.85, "dft_eV": 3.84, "difference_as_percent_of_the_gap": -0.2}}, "formation_energy_from_the_elements_in_mid_gap": {"dft_eV": 9.07, "difference_as_percent": 5.7}, "search_by_charge": {"+2": "It found no state more than 0.05 eV lower.", "+1": "It found no state more than 0.05 eV lower.", "0": "It found no state more than 0.05 eV lower.", "−1": "It found no state more than 0.05 eV lower.", "−2": "It found no state more than 0.05 eV lower.", "−3": "It found no state more than 0.05 eV lower."}}, "g0w0": {"method": "Our DFT code ran G₀W₀ from r²SCAN, without spin–orbit coupling, on the host's own cell, with a k-mesh of 3×3×3, and on the defect's closed shells, with the supercell's 70 sites and one k-point. A closed shell's quasiparticle gives the level with the atoms held, and our own code corrects that for the cell's size, taking its charge as a point. VASP's energy of the relaxation that follows is added where an electron leaves, and subtracted where one arrives. A level that takes several electrons at once is the mean of its steps. These levels weren't converged in the cell's size or checked against measurements, and a d or f level can depend strongly on the functional from which G₀W₀ starts.", "host's_gap_eV": 4.08, "levels": {"(0/−1)": {"r²SCAN's_level_as_percent_of_HSE06's_gap": 40, "G₀W₀'s_level_above_its_valence_band_eV": 1.3, "as_percent_of_its_gap": 32, "steps": [{"from_charge": -1, "to_charge": 0, "G₀W₀'s_level_with_the_atoms_held_eV": 0.68, "r²SCAN's_relaxation_energy_eV": 0.59, "change_in_a_larger_supercell_eV": 0.02}]}, "(−1/−2)": {"r²SCAN's_level_as_percent_of_HSE06's_gap": 89, "G₀W₀'s_level_above_its_valence_band_eV": 3.77, "as_percent_of_its_gap": 92, "steps": [{"from_charge": -1, "to_charge": -2, "G₀W₀'s_level_with_the_atoms_held_eV": 4.13, "r²SCAN's_relaxation_energy_eV": 0.44, "change_in_a_larger_supercell_eV": 0.08}]}, "(−2/−3)": {"r²SCAN's_level_as_percent_of_HSE06's_gap": 95, "doubt": "Our DFT code warned of this quasiparticle, or it mixes several of r²SCAN's orbitals.", "G₀W₀'s_level_above_its_valence_band_eV": 3.91, "as_percent_of_its_gap": 96, "steps": [{"from_charge": -3, "to_charge": -2, "G₀W₀'s_level_with_the_atoms_held_eV": 3.58, "r²SCAN's_relaxation_energy_eV": 0.3, "change_in_a_larger_supercell_eV": 0.03}]}}}}, "HSE06": {"method": {"name": "HSE06 supercell at one k-point, with the atoms relaxed from where r²SCAN left them after a search in PBEsol, and also from where the other hybrid did, and from its own state with a further hole, and corrected for its size, with r²SCAN's changes of energy in a larger supercell of 168 atoms", "program": "Our DFT code, after the semilocal runs in VASP 6.6.1, with our own scripts for the search, the relaxations and the size correction", "known_error": "As it's run here, against 33 measured levels of 4d and 5d metals on a site (21 in Si or Ge), this method was 0.12 eV off on average, or 10% of the gap (32% at worst), and mostly too high, where guessing mid-gap is 26% off. Any that it didn't find in the gap (6) count as at its edge. That passed our mark. The tests of the method as it's run here weren't blind: the calculation, and our rules for which values count, were refined after results on those cases had been seen, though nothing was fitted to them."}, "values": {"host_band_gap_eV": 4.08, "stable_charges": [2, 1, 0, -1, -2, -3], "further_charges_may_be_stable": true, "transition_levels": [{"charges": "+2/+1", "above_valence_band_eV": 0.88, "below_conduction_band_eV": 3.21}, {"charges": "+1/0", "above_valence_band_eV": 0.88, "below_conduction_band_eV": 3.2}, {"charges": "0/-1", "above_valence_band_eV": 1.49, "below_conduction_band_eV": 2.59}, {"charges": "-1/-2", "above_valence_band_eV": 3.51, "below_conduction_band_eV": 0.57}, {"charges": "-2/-3", "above_valence_band_eV": 3.58, "below_conduction_band_eV": 0.5}], "capture_of_a_carrier": {"charge_before": 0, "captures": "electron", "zero_phonon_line_eV": 2.59, "relaxation_energy_eV": 1.36, "mean_phonon_energy_meV": 50, "huang_rhys_factor": 27.3, "classical_barrier_to_nonradiative_capture_eV": 0.28, "emission_peak_if_radiative_eV": 1.23, "emission_width_at_300_K_eV": 0.71}}}, "DD-RSH-CAM": {"method": {"name": "DD-RSH-CAM supercell at one k-point, with the atoms relaxed from where r²SCAN left them after a search in PBEsol, and also from where the other hybrid did, and corrected for its size, with r²SCAN's changes of energy in a larger supercell of 168 atoms", "program": "Our DFT code, after the semilocal runs in VASP 6.6.1, with our own scripts for the search, the relaxations and the size correction", "known_error": "As it's run here, against 31 measured levels of 4d and 5d metals on a site (21 in Si or Ge), this method was 0.17 eV off on average, or 13% of the gap (32% at worst), and mostly too high, where guessing mid-gap is 25% off. Any that it didn't find in the gap (6) count as at its edge. That passed our mark. It gave no value for 2 more. The tests of the method as it's run here weren't blind: the calculation, and our rules for which values count, were refined after results on those cases had been seen, though nothing was fitted to them."}, "values": {"host_band_gap_eV": 4.82, "stable_charges": [2, 0, -1, -2, -3], "further_charges_may_be_stable": true, "transition_levels": [{"charges": "+2/0", "above_valence_band_eV": 1.64, "below_conduction_band_eV": 3.18}, {"charges": "0/-1", "above_valence_band_eV": 2.24, "below_conduction_band_eV": 2.57}, {"charges": "-1/-2", "above_valence_band_eV": 3.81, "below_conduction_band_eV": 1.01}, {"charges": "-2/-3", "above_valence_band_eV": 4.0, "below_conduction_band_eV": 0.82}], "capture_of_a_carrier": {"charge_before": 0, "captures": "electron", "zero_phonon_line_eV": 2.57, "relaxation_energy_eV": 1.52, "mean_phonon_energy_meV": 47, "huang_rhys_factor": 32.4, "classical_barrier_to_nonradiative_capture_eV": 0.18, "emission_peak_if_radiative_eV": 1.05, "emission_width_at_300_K_eV": 0.74}}}}, "formation_energy_from_the_elements_in_mid_gap": {"about": "The guest comes from its element at 0 K, and any atom that it replaces returns to its own, so no compound limits their chemical potentials. The Fermi level is in the middle of HSE06's gap, and each method has its own lowest charge there. The elements have r²SCAN's structures and magnetic orders in each method, but for weak moments and moves worth under 0.05 eV, and any change that r²SCAN found in a larger supercell is added in each, unless the notes on HSE06 say otherwise. Unless it's noted otherwise, the r²SCAN and rev-vdW-DF2 values are VASP's, shifted by our DFT code's difference from it on single points in r²SCAN. The HSE06 value comes from the same code and supercells as its levels, with no dispersion forces. The rev-vdW-DF2 value comes from single points in VASP on r²SCAN's structures and spins, at each charge within 0.5 eV of the lowest in r²SCAN. HSE06's and rev-vdW-DF2's formation energies haven't been checked against measurements. HSE06's value rests on elemental Nb and Pt, and a hybrid is poorly suited to a metal with partly filled d bands. The shift of VASP's values is 0.49 eV upwards.", "r²SCAN": {"program": "VASP, shifted towards our DFT code", "charge": -1, "energy_eV": 9.07}, "HSE06": {"program": "our DFT code", "charge": -1, "energy_eV": 9.02, "by_charge_with_fermi_level_at_valence_band_top_eV": {"+2": 7.81, "+1": 8.69, "0": 9.57, "−1": 11.06, "−2": 14.57, "−3": 18.15}}, "rev-vdW-DF2": {"program": "VASP, shifted towards our DFT code", "charge": -1, "energy_eV": 8.68}, "agreement": {"on_the_sign": "they agree", "spread_eV": 0.39, "spread_as_percent_of_the_mean_size": 4}}, "explaining_quantities": {"about": "These are for the first supercell, and the charges that came out stable, except those whose energy is only an estimate. Each functional relaxes from the last one's structure, and stops once it's predicted to gain under 8 meV more (16 in r²SCAN, after its first step), so distances may be a few hundredths of an Å off its own minimum, or still the last one's. One k-point can split bonds that should be equal, by as much as 6% for a soft centre in a narrow gap, and so a splitting of that size doesn't show a real distortion. A guest's move off its site may be false too. Orbitals are Kohn–Sham ones at the supercell's one k-point, which misses the band edges, and count from that functional's own valence-band top with no correction for the cell's charge, so they aren't transition levels. The nearest atoms needn't all be bonded.", "host_band_edges_on_r²SCAN's_structure_with_the_mean_potentials_aligned": {"r²SCAN": {"valence_band_top_eV": 0.0, "conduction_band_bottom_eV": 3.01}, "HSE06": {"valence_band_top_eV": -0.7, "conduction_band_bottom_eV": 3.36}}, "host_static_permittivity_in_r²SCAN_principal_values": [17.1, 30.3, 58.0], "r²SCAN": {"moments_and_shares": "within VASP's atomic spheres", "nearest_atoms_of_the_replaced_atom_Å": {"O": [1.82, 1.93, 1.96, 2.06, 2.13, 2.23]}, "by_charge": {"+2": {"nearest_atoms_Å": {"O": [1.85, 1.93, 1.94, 1.94, 1.98, 1.98]}, "guest_off_its_site_Å": 0.21, "largest_move_of_a_host_atom_Å": 0.13, "the_cell's_moment_μB": 3, "moment_on_the_guest_μB": 0.71, "highest_filled_orbital": {"eV": -0.06, "percent_on_the_guest": 2}, "lowest_empty_orbital": {"eV": 0.56, "percent_on_the_guest": 28}}, "+1": {"nearest_atoms_Å": {"O": [1.83, 1.95, 1.96, 1.98, 1.99, 2.0]}, "guest_off_its_site_Å": 0.2, "largest_move_of_a_host_atom_Å": 0.13, "the_cell's_moment_μB": 2, "moment_on_the_guest_μB": 0.57, "highest_filled_orbital": {"eV": 0.32, "percent_on_the_guest": 27}, "lowest_empty_orbital": {"eV": 0.75, "percent_on_the_guest": 33}}, "0": {"nearest_atoms_Å": {"O": [1.9, 1.96, 1.98, 2.0, 2.01, 2.01]}, "guest_off_its_site_Å": 0.21, "largest_move_of_a_host_atom_Å": 0.11, "the_cell's_moment_μB": 1, "moment_on_the_guest_μB": 0.24, "highest_filled_orbital": {"eV": 0.52, "percent_on_the_guest": 35}, "lowest_empty_orbital": {"eV": 1.24, "percent_on_the_guest": 29}}, "-1": {"no_atom_moved_in_this_functional": true, "nearest_atoms_Å": {"O": [1.96, 1.96, 1.98, 1.99, 2.02, 2.04]}, "guest_off_its_site_Å": 0.23, "largest_move_of_a_host_atom_Å": 0.21, "the_cell's_moment_μB": 0, "highest_filled_orbital": {"eV": 0.66, "percent_on_the_guest": 40}, "lowest_empty_orbital": {"eV": 2.95, "percent_on_the_guest": 16}}, "-2": {"nearest_atoms_Å": {"O": [1.97, 2.0, 2.03, 2.04, 2.06, 2.13]}, "guest_off_its_site_Å": 0.22, "largest_move_of_a_host_atom_Å": 0.22, "the_cell's_moment_μB": 1, "moment_on_the_guest_μB": 0.41, "highest_filled_orbital": {"eV": 2.52, "percent_on_the_guest": 36}, "lowest_empty_orbital": {"eV": 2.99, "percent_on_the_guest": 16}}, "-3": {"nearest_atoms_Å": {"O": [1.96, 2.01, 2.05, 2.06, 2.21, 2.24]}, "guest_off_its_site_Å": 0.18, "largest_move_of_a_host_atom_Å": 0.24, "the_cell's_moment_μB": 0, "highest_filled_orbital": {"eV": 2.77, "percent_on_the_guest": 42}, "lowest_empty_orbital": {"eV": 3.09, "percent_on_the_guest": 9}}}}, "HSE06": {"moments_and_shares": "Hirshfeld's and Voronoi's, in our DFT code", "nearest_atoms_of_the_replaced_atom_Å": {"O": [1.78, 1.91, 1.94, 2.07, 2.12]}, "by_charge": {"+3": {"is_settled": false, "nearest_atoms_Å": {"O": [1.82, 1.91, 1.93, 1.94, 1.97, 1.97]}, "guest_off_its_site_Å": 0.3, "largest_move_of_a_host_atom_Å": 0.22, "the_cell's_moment_μB": 2, "moment_on_the_guest_μB": 0.53, "highest_filled_orbital": {"eV": -0.11, "percent_on_the_guest": 0}, "lowest_empty_orbital": {"eV": 1.58, "percent_on_the_guest": 25}}, "+2": {"nearest_atoms_Å": {"O": [1.91, 1.93, 1.93, 1.94, 1.98, 2.01]}, "guest_off_its_site_Å": 0.24, "largest_move_of_a_host_atom_Å": 0.16, "the_cell's_moment_μB": 3, "moment_on_the_guest_μB": 0.41, "highest_filled_orbital": {"eV": -0.01, "percent_on_the_guest": 17}, "lowest_empty_orbital": {"eV": 2.04, "percent_on_the_guest": 13}}, "+1": {"nearest_atoms_Å": {"O": [1.8, 1.95, 1.95, 1.97, 2.0, 2.0]}, "guest_off_its_site_Å": 0.23, "largest_move_of_a_host_atom_Å": 0.15, "the_cell's_moment_μB": 2, "moment_on_the_guest_μB": 0.62, "highest_filled_orbital": {"eV": 0.16, "percent_on_the_guest": 17}, "lowest_empty_orbital": {"eV": 1.72, "percent_on_the_guest": 29}}, "0": {"nearest_atoms_Å": {"O": [1.9, 1.96, 1.99, 2.0, 2.02, 2.04]}, "guest_off_its_site_Å": 0.22, "largest_move_of_a_host_atom_Å": 0.11, "the_cell's_moment_μB": 1, "moment_on_the_guest_μB": 0.16, "highest_filled_orbital": {"eV": 0.32, "percent_on_the_guest": 25}, "lowest_empty_orbital": {"eV": 2.8, "percent_on_the_guest": 14}}, "-1": {"nearest_atoms_Å": {"O": [1.96, 1.96, 1.99, 2.0, 2.03, 2.04]}, "guest_off_its_site_Å": 0.23, "largest_move_of_a_host_atom_Å": 0.21, "the_cell's_moment_μB": 0, "highest_filled_orbital": {"eV": 0.47, "percent_on_the_guest": 29}, "lowest_empty_orbital": {"eV": 4.1, "percent_on_the_guest": 16}}, "-2": {"nearest_atoms_Å": {"O": [1.97, 2.01, 2.04, 2.05, 2.14, 2.26]}, "guest_off_its_site_Å": 0.21, "largest_move_of_a_host_atom_Å": 0.24, "the_cell's_moment_μB": 1, "moment_on_the_guest_μB": 0.62, "highest_filled_orbital": {"eV": 2.12, "percent_on_the_guest": 45}, "lowest_empty_orbital": {"eV": 4.16, "percent_on_the_guest": 18}}, "-3": {"nearest_atoms_Å": {"O": [1.97, 1.98, 2.04, 2.04, 2.53]}, "guest_off_its_site_Å": 0.24, "largest_move_of_a_host_atom_Å": 0.57, "the_cell's_moment_μB": 0, "highest_filled_orbital": {"eV": 2.28, "percent_on_the_guest": 61}, "lowest_empty_orbital": {"eV": 4.28, "percent_on_the_guest": 1}}}}, "DD-RSH-CAM": {"moments_and_shares": "Hirshfeld's and Voronoi's, in our DFT code", "nearest_atoms_of_the_replaced_atom_Å": {"O": [1.77, 1.9, 1.94, 2.06, 2.12]}, "by_charge": {"+3": {"is_settled": false, "nearest_atoms_Å": {"O": [1.84, 1.9, 1.93, 1.96, 1.97, 1.99]}, "guest_off_its_site_Å": 0.33, "largest_move_of_a_host_atom_Å": 0.23, "the_cell's_moment_μB": 2, "moment_on_the_guest_μB": 0.39, "highest_filled_orbital": {"eV": -0.09, "percent_on_the_guest": 1}, "lowest_empty_orbital": {"eV": 2.58, "percent_on_the_guest": 18}}, "+2": {"nearest_atoms_Å": {"O": [1.92, 1.92, 1.96, 1.96, 1.98, 2.0]}, "guest_off_its_site_Å": 0.27, "largest_move_of_a_host_atom_Å": 0.19, "the_cell's_moment_μB": 3, "moment_on_the_guest_μB": 0.22, "highest_filled_orbital": {"eV": -0.02, "percent_on_the_guest": 19}, "lowest_empty_orbital": {"eV": 3.61, "percent_on_the_guest": 6}}, "0": {"nearest_atoms_Å": {"O": [1.92, 1.95, 1.99, 2.0, 2.01, 2.04]}, "guest_off_its_site_Å": 0.24, "largest_move_of_a_host_atom_Å": 0.14, "the_cell's_moment_μB": 1, "moment_on_the_guest_μB": 0.08, "highest_filled_orbital": {"eV": 0.24, "percent_on_the_guest": 23}, "lowest_empty_orbital": {"eV": 4.32, "percent_on_the_guest": 7}}, "-1": {"nearest_atoms_Å": {"O": [1.95, 1.95, 1.99, 1.99, 2.02, 2.04]}, "guest_off_its_site_Å": 0.24, "largest_move_of_a_host_atom_Å": 0.22, "the_cell's_moment_μB": 0, "highest_filled_orbital": {"eV": 0.35, "percent_on_the_guest": 26}, "lowest_empty_orbital": {"eV": 4.89, "percent_on_the_guest": 14}}, "-2": {"nearest_atoms_Å": {"O": [1.96, 2.01, 2.04, 2.05, 2.14, 2.29]}, "guest_off_its_site_Å": 0.21, "largest_move_of_a_host_atom_Å": 0.26, "the_cell's_moment_μB": 1, "moment_on_the_guest_μB": 0.67, "highest_filled_orbital": {"eV": 1.81, "percent_on_the_guest": 44}, "lowest_empty_orbital": {"eV": 4.97, "percent_on_the_guest": 9}}, "-3": {"nearest_atoms_Å": {"O": [1.97, 1.99, 2.04, 2.04, 2.55]}, "guest_off_its_site_Å": 0.25, "largest_move_of_a_host_atom_Å": 0.59, "the_cell's_moment_μB": 0, "highest_filled_orbital": {"eV": 2.21, "percent_on_the_guest": 61}, "lowest_empty_orbital": {"eV": 5.04, "percent_on_the_guest": 1}}}}}, "structure": {"host": {"relaxed_in": "r²SCAN", "relaxed_by": "our DFT code", "cell": {"a": 12.795, "b": 4.893, "c": 5.577, "beta": 104.55}, "sites": [["Nb", "8f", 0.1403, 0.2423, 0.2512], ["O", "4e", 0, 0.1056, 0.25], ["O", "8f", 0.1099, 0.4453, 0.9734], ["O", "8f", 0.2055, 0.07, 0.6279]], "starting_structure": "a measured one from the Crystallography Open Database"}, "defect_in_r²SCAN": {"supercell_vectors_Å": [[6.397, -7.339, 0.03], [-7.823, -2.446, 5.362], [-4.971, -7.339, -5.421]], "the_16_nearest_atoms_from_the_guest_by_charge_Å": {"+2": [["O", -0.11, 0.87, -1.63], ["O", -1.77, -0.75, -0.16], ["O", 0.89, -1.51, -0.81], ["O", -0.78, 1.5, 0.94], ["O", 0.23, -0.82, 1.78], ["O", 1.73, 0.84, 0.46], ["Nb", 2.12, 0.06, 2.55], ["O", 2.74, -1.48, 1.36], ["O", 0.91, 3.26, -0.85], ["O", -2.87, 1.48, -1.38], ["O", -1.15, -1.65, -2.91], ["O", 2.37, 1.55, -2.2], ["Nb", -3.59, -0.05, -0.21], ["Nb", -0.81, -2.45, 2.51], ["O", -0.8, -3.39, 0.97], ["Nb", -0.76, 2.5, 2.53]], "+1": [["O", -0.08, 0.87, -1.61], ["O", -1.78, -0.78, -0.18], ["O", -0.8, 1.5, 0.96], ["O", 0.22, -0.82, 1.79], ["O", 0.9, -1.57, -0.82], ["O", 1.75, 0.85, 0.48], ["Nb", 2.1, 0.06, 2.56], ["O", 2.73, -1.48, 1.38], ["O", 0.9, 3.27, -0.83], ["O", -2.88, 1.48, -1.36], ["O", -1.16, -1.64, -2.91], ["Nb", -3.56, -0.07, -0.19], ["O", 2.38, 1.56, -2.18], ["Nb", -0.81, -2.44, 2.51], ["O", -0.81, -3.4, 0.98], ["Nb", -0.77, 2.5, 2.53]], "0": [["O", -0.11, 0.85, -1.69], ["O", -0.81, 1.5, 0.96], ["O", -1.81, -0.76, -0.21], ["O", 1.75, 0.84, 0.48], ["O", 0.21, -0.84, 1.82], ["O", 0.91, -1.59, -0.84], ["Nb", 2.06, 0.04, 2.56], ["O", 2.72, -1.5, 1.38], ["O", 0.9, 3.28, -0.81], ["O", -2.93, 1.48, -1.35], ["Nb", -3.57, -0.1, -0.2], ["O", -1.19, -1.68, -2.92], ["Nb", -0.81, -2.44, 2.51], ["O", 2.41, 1.55, -2.19], ["Nb", -0.81, 2.48, 2.53], ["Nb", 2.67, -2.47, -0.16]], "-1": [["O", -0.1, 0.91, -1.73], ["O", -0.81, 1.51, 0.96], ["O", -1.81, -0.76, -0.23], ["O", 1.74, 0.85, 0.47], ["O", 0.92, -1.58, -0.87], ["O", 0.2, -0.85, 1.84], ["Nb", 2.04, 0.05, 2.55], ["O", 2.71, -1.49, 1.36], ["O", 0.91, 3.3, -0.82], ["Nb", -3.56, -0.1, -0.23], ["O", -2.94, 1.5, -1.38], ["O", -1.19, -1.68, -2.93], ["Nb", -0.81, -2.44, 2.51], ["Nb", 2.66, -2.46, -0.18], ["Nb", -0.86, 2.49, 2.51], ["Nb", 2.74, 2.41, -0.19]], "-2": [["O", -0.08, 0.91, -1.75], ["O", -1.83, -0.78, -0.23], ["O", 1.78, 0.86, 0.48], ["O", 0.21, -0.83, 1.85], ["O", -0.85, 1.63, 0.92], ["O", 0.98, -1.66, -0.9], ["Nb", 2.05, 0.05, 2.53], ["O", 2.73, -1.48, 1.36], ["O", 0.94, 3.3, -0.83], ["Nb", -3.54, -0.09, -0.23], ["O", -2.92, 1.49, -1.37], ["Nb", -0.78, -2.43, 2.51], ["O", -1.17, -1.69, -2.93], ["Nb", -0.85, 2.49, 2.51], ["Nb", 2.66, -2.47, -0.19], ["O", -0.81, -3.42, 0.98]], "-3": [["O", -0.07, 0.94, -1.72], ["O", -0.79, 1.57, 0.96], ["O", 0.98, -1.58, -0.86], ["O", 0.23, -0.81, 1.88], ["O", -2.0, -0.94, -0.17], ["O", 1.94, 0.95, 0.62], ["Nb", 2.08, 0.12, 2.55], ["O", 2.75, -1.45, 1.4], ["O", -1.16, -1.62, -2.89], ["O", -2.9, 1.52, -1.35], ["O", 0.95, 3.34, -0.79], ["Nb", -3.55, -0.05, -0.21], ["Nb", -0.76, -2.38, 2.53], ["Nb", 2.68, -2.43, -0.15], ["O", -0.81, -3.39, 1.02], ["Nb", 0.56, 2.35, -2.74]]}}}, "notes": {"on all the methods": ["Charges from +3 to −3 were calculated, in a supercell of 70 atoms whose images lie 9.7 Å apart. There, at one mean-value k-point, away from Γ, VASP relaxed 132 defect structures with PBEsol, and then, with r²SCAN, the best at each charge that the defect held. A relaxation stops, often at its first step in the second functional, once it is predicted to gain under 4 meV more in the first or 8 meV in the second (16 after its first step), and that gain is counted. One that runs out of steps may have up to 50 meV left. The size correction (after Kumagai and Oba) uses a static permittivity of 17 to 58 by axis. Of the structures in PBEsol, 44 began from random distortions, at charges of +3, +2, +1, 0, −1, −2 and −3, and one of these came to no usable end. Where PBEsol left other forms near the best there, the lowest few were relaxed in r²SCAN too. Last, at +1, 16 in PBEsol began with two of the host's O atoms joined. That stage found no clearly lower state that is counted.", "Only the nearest neighbours are listed, so longer bonds may be left out.", "Every value leaves out spin–orbit coupling, which in r²SCAN hardly changes the host's gap. It is strong in the 5d shell of Pt, so any level or spin that involves that shell is less sure.", "The host was relaxed with its symmetry kept. On a coarser k-mesh that both codes took, VASP's gap with the supercell's PAW files differs from our DFT code's in HSE06 by −0.085 eV (−2.1%), and in DD-RSH-CAM by −0.088 eV (−1.8%). The conduction-band bottom is set by our DFT code's gap, so depths below it from VASP's cells would change by as much against VASP's own.", "DD-RSH-CAM's share of exact exchange comes from the electronic permittivity in r²SCAN, and wasn't made self-consistent. Fitted to the screening in the random-phase approximation on r²SCAN's bands, its inverse range is 1.41 Å⁻¹.", "The search can still miss a lower structure. In 91 settled defects of a random sample, twelve further random starting structures at each charge that they held lowered the least energy at some Fermi level by over 0.1 eV in 11, in r²SCAN's first supercell. The median of those falls was 0.4 eV (17% of the gap), and the largest 1.9 eV. Counting unstable charges too, 27 of 424 states fell by over 0.1 eV. This record's values include no such further random structures.", "To scale any error here, 0.1 eV is 2.5% of this crystal's gap in HSE06. The tests and other runs of ours that the methods' notes cite mostly used earlier builds of the programs."], "on r²SCAN": ["Aligned by the mean electrostatic potential, HSE06's valence-band top lies 0.70 eV below r²SCAN's, and its conduction-band bottom 0.35 eV above r²SCAN's, whose gap is 3.01 eV with the supercell's settings. Unless it is said below, a deep level stays put while those edges move, so its depth changes by that edge's shift.", "With r²SCAN, VASP also relaxed the states that are stable or nearly so in a larger supercell, of 168 atoms whose images lie 12.8 Å apart, and corrected them likewise. That changed their energies by −0.01 eV at +3, +0.06 eV at +2, +0.01 eV at +1, +0.01 eV at 0, +0.03 eV at −1, +0.11 eV at −2 and +0.14 eV at −3. The results include those changes, while the structures and the relaxation that follows a capture are the first cell's. Any other charge takes the change of the nearest one that was repeated. Counting from the valence-band top, the first cell alone gave (+2/+1) at 1.06 eV; (+1/0) at 1.31 eV; (0/−1) at 1.58 eV; (−1/−2) at 3.54 eV; (−2/−3) at 3.82 eV.", "At a charge of −1, it has 6 O at 1.96 to 2.04 Å, where Nb had 6 O at 1.80 to 2.22 Å. At a charge of −2, with one unpaired electron and 40% of the atoms' spin on one Pt, it has 6 O at 1.97 to 2.13 Å, where Nb had 6 O at 1.80 to 2.22 Å. At a charge of 0, with one unpaired electron and 78% of the atoms' spin on one O and one Pt, it has 6 O at 1.90 to 2.01 Å, where Nb had 5 O at 1.80 to 2.13 Å. At a charge of +1, with two unpaired electrons and 70% of the atoms' spin on one O and one Pt, it has 6 O at 1.83 to 2.00 Å, where Nb had 5 O at 1.80 to 2.13 Å. At a charge of −3, it has 6 O at 1.96 to 2.24 Å, where Nb had 6 O at 1.80 to 2.22 Å.", "Of that relaxation, 0.29 eV is the correction for the cell's size, mostly for the ions' polarisation beyond it. The motion and its forces are only those within the cell. By the forces that set off that motion, the phonons' mean energy is 63 meV, and so the Huang–Rhys factor is 14. That makes the band 0.56 eV wide at half its height in the cold, and 0.61 eV at 300 K. The two states' parabolas cross 0.69 eV up, which is the classical barrier to capture without light. Any error in HSE06's gap passes into these energies. Stiff modes rule the phonons' mean energy, so the Huang–Rhys factor is a lower bound. This isn't the light of a transition within Pt's own d or f shells, which wasn't calculated. In our tests of an earlier version of this method in GaN, emission peaks were 0.15 to 0.9 eV too low, or 4 to 26% of its gap.", "Where Pt has a partly filled d or f shell, its levels are less sure, since r²SCAN misplaces such a shell. That near the conduction-band bottom, and at so high a charge, (−2/−3) may not lie in the gap at all, given the error of the correction for the cell's size. No sure result came of the search for a distortion that traps a hole at a charge of −3, so a lower state at a charge of −2 may have been missed.", "O₂ is taken as no richer than at 1000 K and 1 bar, and all else is at 0 K. With the Fermi level less than 0.09 eV above the valence-band top, or less than 0.38 eV below the conduction-band bottom, its energy is below zero, so it would form until it had pushed the Fermi level back.", "At a charge of +3, where it isn't stable, the last carriers may be the band's own, which only so small a cell holds near the defect. The level (−2/−3) lies inside r²SCAN's own conduction band, and would leave the gap if it moved with that edge to HSE06's. The charge −2 is stable by only 0.12 eV, which is within this method's error, so it may not be stable at all. Its structure at a charge of +2 isn't described here, and may differ by bonds that are broken or made. In such a compound of Nb, HSE06's gap may be too wide as well as too narrow, and the levels' depths err with it. The edges' error also passes into the formation energies of charged states, and of those with a shallow or localised carrier.", "The chemical potentials rest on energies at 0 K in r²SCAN, by our DFT code, of the elements, the host and any competing phases, each relaxed within its symmetry and searched for lower magnetic states in small cells. Those phases were picked from lists of known and predicted crystals by earlier calculations and learned potentials' estimates, so one may have been missed. Unmeasured cells that seem to be only the host with a little of the guest weren't counted."], "on HSE06": ["Our DFT code then relaxed the perfect cell and nine of the defect's structures in HSE06, on the same lattice. The perfect cell's atoms moved by up to 0.11 Å, which gained 1.05 eV, and the defect's structures were given the same moves beforehand. The valence-band top and the gap of 4.08 eV are HSE06's by our DFT code for the crystal's own cell, whose atoms were relaxed likewise, but on a k-mesh and with its symmetry kept. That widened the gap by 0.02 eV.", "A charge of +3 isn't counted, since its last carriers may belong to the host, and stay near the defect only in so small a cell. But it may be a real state of the defect.", "At each structure's end our DFT code searched for a lower electronic state, with the net spin free. The atoms were held in that search, so it can miss a state that is lower only once they have moved. For the states that count it found none more than 0.03 eV lower.", "At a charge of +2 the defect was also relaxed from the structure and spin that it first had in DD-RSH-CAM, which gave the state that counts, whose gain on relaxing is from there. At a charge of +1 the defect was also relaxed from this hybrid's state at a charge of 0, with a further hole put on another O nearby, which gave no clearly lower state with that hole trapped.", "With r²SCAN, VASP also relaxed the states that are stable or nearly so in a larger supercell, of 168 atoms whose images lie 12.8 Å apart, and corrected them likewise. That changed their energies by −0.01 eV at +3, +0.06 eV at +2, +0.01 eV at +1, +0.01 eV at 0, +0.03 eV at −1, +0.11 eV at −2 and +0.14 eV at −3. HSE06 wasn't run in that cell, and its energies at those charges are given the same changes. Any other charge takes the change of the nearest one that was repeated.", "As the Fermi level rises through the gap, the defect's charge seems to go from +3 to +2, then +1, then 0, then −1, then −2, then −3. (+3/+2) isn't settled, and came out 0.51 eV above the valence-band top and 3.57 eV below the conduction-band bottom. (+2/+1) lies 0.88 eV above the valence-band top and 3.21 eV below the conduction-band bottom. (+1/0) lies 0.88 eV above the valence-band top and 3.20 eV below the conduction-band bottom. (0/−1) lies 1.49 eV above the valence-band top and 2.59 eV below the conduction-band bottom. (−1/−2) lies 3.51 eV above the valence-band top and 0.57 eV below the conduction-band bottom. (−2/−3) lies 3.58 eV above the valence-band top and 0.50 eV below the conduction-band bottom.", "Counting from the valence-band top, the study from r²SCAN's energies, in HSE06's gap of 4.06 eV on r²SCAN's structure, has (+2/+1) at 1.01 eV; (+1/0) at 1.30 eV; (0/−1) at 1.61 eV; (−1/−2) at 3.62 eV; (−2/−3) at 3.85 eV.", "At a charge of −1, it has 6 O at 1.96 to 2.04 Å, where Nb had 6 O at 1.76 to 2.22 Å. At a charge of 0, with one unpaired electron and 74% of the atoms' spin on one O, it has 6 O at 1.90 to 2.04 Å, where Nb had 5 O at 1.76 to 2.13 Å. At a charge of −2, with one unpaired electron and 62% of the atoms' spin on one Pt, it has 6 O at 1.97 to 2.26 Å, where Nb had 6 O at 1.76 to 2.22 Å. At a charge of +1, with two unpaired electrons and 81% of the atoms' spin on one O and one Pt, it has 6 O at 1.80 to 2.00 Å, where Nb had 5 O at 1.76 to 2.13 Å. At a charge of −3, it has 4 O at 1.97 to 2.04 Å, where Nb had 6 O at 1.76 to 2.22 Å (of which 2 O are now 2.53 Å away).", "The defect's own relaxation in HSE06 gained 0.55 eV at +3, 0.04 eV at +2, 0.08 eV at +1, 0.10 eV at 0, 0.09 eV at −1, 0.24 eV at −2 and 0.73 eV at −3.", "At a charge of 0 the defect can capture an electron from the conduction-band bottom, which frees 2.59 eV. The atoms then move, by 2.9 amu^½ Å in mass-weighted distance, and give 1.36 eV to phonons, so the emission peaks at 1.23 eV. Of that relaxation, 0.32 eV is the correction for the cell's size, mostly for the ions' polarisation beyond it. The motion and its forces are only those within the cell. By the forces that set off that motion, the phonons' mean energy is 50 meV, and so the Huang–Rhys factor is 27. That makes the band 0.61 eV wide at half its height in the cold, and 0.71 eV at 300 K. The two states' parabolas cross 0.28 eV up, which is the classical barrier to capture without light. Any error in HSE06's gap passes into these energies. Stiff modes rule the phonons' mean energy, so the Huang–Rhys factor is a lower bound. This isn't the light of a transition within Pt's own d or f shells, which wasn't calculated. This hybrid's light, as it's calculated here, wasn't checked against measurement.", "Where Pt has a partly filled d or f shell, its levels are less sure, since its starting structures and spins come from semilocal functionals, and a hybrid too can misplace such a shell. No sure result came of the search for a distortion that traps a hole at a charge of −3, so a lower state at a charge of −2 may have been missed.", "The charges +1 and −2 are stable by 0.04 eV at most, which is within this method's error, so they may not all be stable. In such a compound of Nb, HSE06's gap may be too wide as well as too narrow, and the levels' depths err with it.", "The search can miss holes that are trapped on separate anions, and the hybrid was given a further start for them only where its notes say so, on one choice of atoms. So a state with several holes may lie lower than any here, by some tenths of an eV or more, which would move or add levels on the valence band's side.", "No charge more positive than +3 was calculated, though it may reach one, so a level may be missing, and the formation energy too high.", "A further hole began with its spin parallel to the others. "], "on DD-RSH-CAM": ["Our DFT code then relaxed the perfect cell and eight of the defect's structures in DD-RSH-CAM, on the same lattice. The perfect cell's atoms moved by up to 0.15 Å, which gained 1.88 eV, and the defect's structures were given the same moves beforehand. The valence-band top and the gap of 4.82 eV are DD-RSH-CAM's by our DFT code for the crystal's own cell, whose atoms were relaxed likewise, but on a k-mesh and with its symmetry kept. That hardly changed the gap. DD-RSH-CAM's share of exact exchange falls from 100% at short range to 18% at long range, which is the inverse of the crystal's electronic permittivity, and is half way between at 0.3 Å. Where a band edge is made of d levels whose shell isn't full, DD-RSH-CAM's gap can be far too wide: by 1 to 3 eV in the monoxides from MnO to NiO (Liu et al., 2020, J. Phys.: Condens. Matter 32, 015502). In our tests it is 0.7 eV too wide in TiO₂, whose shell is empty, and in LiCoO₂, whose cobalt has no moment, it is 6.5 eV where HSE06 gives 4.2.", "A charge of +3 isn't counted, since its last carriers may belong to the host, and stay near the defect only in so small a cell. But it may be a real state of the defect.", "At each structure's end our DFT code searched for a lower electronic state, with the net spin free. The atoms were held in that search, so it can miss a state that is lower only once they have moved. For the states that count it found none more than 0.03 eV lower.", "At a charge of +2 the defect was also relaxed from the structure and spin that it first had in HSE06, which gave no clearly lower state that it holds tightly.", "With r²SCAN, VASP also relaxed the states that are stable or nearly so in a larger supercell, of 168 atoms whose images lie 12.8 Å apart, and corrected them likewise. That changed their energies by −0.01 eV at +3, +0.06 eV at +2, +0.01 eV at +1, +0.01 eV at 0, +0.03 eV at −1, +0.11 eV at −2 and +0.14 eV at −3. DD-RSH-CAM wasn't run in that cell, and its energies at those charges are given the same changes. Any other charge takes the change of the nearest one that was repeated.", "As the Fermi level rises through the gap, the defect's charge seems to go from +3 to +2, then 0, then −1, then −2, then −3. (+3/+2) isn't settled, and came out 0.90 eV above the valence-band top and 3.92 eV below the conduction-band bottom. (+2/0) lies 1.64 eV above the valence-band top and 3.18 eV below the conduction-band bottom. It takes more than one electron at once (negative U), and there the charge +1 lies 0.51 eV higher. (0/−1) lies 2.24 eV above the valence-band top and 2.57 eV below the conduction-band bottom. (−1/−2) lies 3.81 eV above the valence-band top and 1.01 eV below the conduction-band bottom. (−2/−3) lies 4.00 eV above the valence-band top and 0.82 eV below the conduction-band bottom.", "Counting from the valence-band top, the study from r²SCAN's energies, in HSE06's gap of 4.1 eV, has (+2/+1) at 1.01 eV; (+1/0) at 1.30 eV; (0/−1) at 1.61 eV; (−1/−2) at 3.62 eV; (−2/−3) at 3.85 eV.", "At a charge of −1, it has 6 O at 1.95 to 2.04 Å, where Nb had 6 O at 1.75 to 2.21 Å. At a charge of 0, with one unpaired electron and 83% of the atoms' spin on one O, it has 6 O at 1.92 to 2.04 Å, where Nb had 5 O at 1.75 to 2.12 Å. At a charge of −2, with one unpaired electron and 67% of the atoms' spin on one Pt, it has 6 O at 1.96 to 2.29 Å, where Nb had 6 O at 1.75 to 2.21 Å. At a charge of −3, it has 4 O at 1.97 to 2.04 Å, where Nb had 6 O at 1.75 to 2.21 Å (of which 2 O are now 2.55 Å away). At a charge of +2, with three unpaired electrons and 85% of the atoms' spin on three O, it has 6 O at 1.92 to 2.00 Å, where Nb had 5 O at 1.75 to 2.12 Å, and lies 0.3 Å off the site.", "The defect's own relaxation in DD-RSH-CAM gained 1.03 eV at +3, 0.96 eV at +2, 0.21 eV at +1, 0.23 eV at 0, 0.13 eV at −1, 0.38 eV at −2 and 1.01 eV at −3.", "At a charge of 0 the defect can capture an electron from the conduction-band bottom, which frees 2.57 eV. The atoms then move, by 3.2 amu^½ Å in mass-weighted distance, and give 1.52 eV to phonons, so the emission peaks at 1.05 eV. Of that relaxation, 0.33 eV is the correction for the cell's size, mostly for the ions' polarisation beyond it. The motion and its forces are only those within the cell. By the forces that set off that motion, the phonons' mean energy is 47 meV, and so the Huang–Rhys factor is 32. That makes the band 0.63 eV wide at half its height in the cold, and 0.74 eV at 300 K. The two states' parabolas cross 0.18 eV up, which is the classical barrier to capture without light. Any error in DD-RSH-CAM's gap passes into these energies. Stiff modes rule the phonons' mean energy, so the Huang–Rhys factor is a lower bound. This isn't the light of a transition within Pt's own d or f shells, which wasn't calculated. This hybrid's light, as it's calculated here, wasn't checked against measurement.", "Where Pt has a partly filled d or f shell, its levels are less sure, since its starting structures and spins come from semilocal functionals, and a hybrid too can misplace such a shell. No sure result came of the search for a distortion that traps a hole at a charge of −3, so a lower state at a charge of −2 may have been missed.", "The charge −2 is stable by only 0.09 eV, which is within this method's error, so it may not be stable at all.", "The search can miss holes that are trapped on separate anions, and the hybrid was given a further start for them only where its notes say so, on one choice of atoms. So a state with several holes may lie lower than any here, by some tenths of an eV or more, which would move or add levels on the valence band's side.", "No charge more positive than +3 was calculated, though it may reach one, so a level may be missing, and the formation energy too high."]}, "run_times": ["HSE06 single point, with a search for lower states, in our DFT code, 2 runs (70 atoms): 268 to 276 s each on 8 vCPUs (AMD EPYC, Intel Xeon).", "HSE06 relaxation, with a search for lower states, in our DFT code, 10 runs (70 atoms): 216 to 5,475 s each on 8 vCPUs (AMD EPYC, Intel Xeon).", "HSE06 band edges of the host in our DFT code (14 atoms): 23 s on 16 vCPUs (AMD EPYC).", "HSE06 relaxation of the host's own cell in our DFT code (14 atoms): 71 s on 8 vCPUs (AMD EPYC).", "HSE06 band edges of the host in our DFT code (14 atoms): 105 s on 8 vCPUs (Intel Xeon).", "DD-RSH-CAM single point, with a search for lower states, in our DFT code, 2 runs (70 atoms): 190 to 458 s each on 8 vCPUs (AMD EPYC).", "DD-RSH-CAM relaxation, with a search for lower states, in our DFT code, 10 runs (70 atoms): 336 to 6,693 s each on 8 vCPUs (AMD EPYC, Intel Xeon).", "DD-RSH-CAM band edges of the host in our DFT code (14 atoms): 26 s on 16 vCPUs (AMD EPYC).", "DD-RSH-CAM relaxation of the host's own cell in our DFT code (14 atoms): 243 s on 8 vCPUs (Intel Xeon).", "DD-RSH-CAM band edges of the host in our DFT code (14 atoms): 176 s on 8 vCPUs (Intel Xeon).", "HSE06 single point of a reference in our DFT code, 2 runs (1 atoms): 17 to 20 s each on 8 vCPUs (AMD EPYC).", "r²SCAN single point, with a search for lower states, in our DFT code, 7 runs (70 atoms): 48 to 246 s each on 8 vCPUs (AMD EPYC, Intel Xeon).", "r²SCAN single point of a reference in our DFT code, 2 runs (1 atoms): 3 to 15 s each on 8 vCPUs (AMD EPYC, Intel Xeon).", "G₀W₀ of the host in our DFT code (14 atoms): 38 s on 16 vCPUs (Intel Xeon).", "G₀W₀ of a doped supercell in our DFT code, 2 runs (70 atoms): 51 to 63 s each on 16 vCPUs (AMD EPYC)."]}